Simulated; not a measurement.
{"subject": "rutile GeO₂ with W on 6.25% of the Ge sites (2.2×10²¹ cm⁻³)", "series": ["Dopants on 6.25% of the Ge sites of rutile GeO₂ (2.2×10²¹ cm⁻³)", "W on Ge in rutile GeO₂"], "host": {"name": "rutile GeO₂", "space_group": "P4_2/mnm", "conventional_vectors_ang": {"a": [4.412, 0.0, 0.0], "b": [0.0, 4.412, 0.0], "c": [0.0, 0.0, 2.87]}, "about": "Its lattice was relaxed beforehand in our DFT code, with r²SCAN.", "conduction_edge_at": "Γ", "valence_edge_at": "Γ"}, "cell": {"about": "One neutral dopant in a periodic cell with the undoped lattice, so the dopants form an ordered array, all of them substitutional, with no pairs, clusters or compensating defects. It doesn't show whether so much can be dissolved, or how much of it would be active in a real sample. In particular, one neutral dopant can't form a negative DX centre by taking another's electron.", "formula": "Ge15O32W", "nearest_dopants_apart_ang": 8.5, "vectors_ang": [[4.412, 4.412, 5.74], [-4.412, 4.412, -5.74], [-4.412, 4.412, 5.74]]}, "structure": {"method": "r²SCAN in VASP 6.6.1 (our patched build), on a k-mesh of 3×3×3, through Γ, with our own optimiser. PBEsol first relaxed 6 starts with no symmetry in a cell of 72 atoms: the dopant on its site, with its neighbours moved out or in, with a bond broken in either of two ways, and shaken. r²SCAN then relaxed the lowest few there, each with the symmetry that it nearly had, and the best once more with no symmetry and a bond stretched. That search was repeated in a cell of 48 atoms, where free electrons cost more, and its best form, if new, was tried too. The lowest, and up to five others that might be lower at this concentration, were then relaxed in this cell. A form with less symmetry is taken only if it's lower by about 0.03 eV. In r²SCAN, a dopant whose valence differs from the replaced atom's began with a moment, and unless one is given lost it, or was lower without it. A hybrid's own relaxation, which wasn't run, might trap a carrier that this leaves free.", "known_error": "The search can miss a lower form for a dopant with two or more spare electrons. ", "site": "Ge site, beside 6 O", "point_group": "mmm", "keeps_the_site's_symmetry": true, "dopant's_move_ang": 0.0, "bonds_ang": ["O 1.967", "O 1.967", "O 1.989", "O 1.989", "O 1.989", "O 1.989"], "moment_bohr_magnetons": 1.93, "the_replaced_atom's_bonds_ang": ["O 1.878", "O 1.878", "O 1.878", "O 1.878", "O 1.908", "O 1.908"], "atoms_near_the_dopant_ang": ["W 0.000 0.000 0.000", "O 1.391 1.391 0.000", "O -1.391 -1.391 0.000", "O -0.888 0.888 1.542", "O -0.888 0.888 -1.542", "O 0.888 -0.888 1.542", "O 0.888 -0.888 -1.542", "Ge 0.000 0.000 -2.914", "Ge 0.000 0.000 2.914", "O -3.042 1.334 0.000", "O -1.334 3.042 0.000", "O 1.334 -3.042 0.000", "O 3.042 -1.334 0.000", "O 1.349 1.349 -2.863", "O -1.349 -1.349 2.863", "O 1.349 1.349 2.863", "O -1.349 -1.349 -2.863", "Ge -2.214 2.214 1.446", "Ge -2.214 2.214 -1.446", "Ge 2.214 -2.214 1.446", "Ge 2.214 -2.214 -1.446", "Ge 2.235 2.235 1.445", "Ge 2.235 2.235 -1.445", "Ge -2.235 -2.235 1.445", "Ge -2.235 -2.235 -1.445", "O 0.866 3.561 1.432", "O 3.561 0.866 1.432", "O 0.866 3.561 -1.432", "O 3.561 0.866 -1.432", "O -3.561 -0.866 1.432", "O -0.866 -3.561 1.432", "O -3.561 -0.866 -1.432", "O -0.866 -3.561 -1.432"], "other_forms": [{"energy_over_it_eV": 0.24, "site": "Ge site, beside 6 O", "point_group": "mmm", "keeps_the_site's_symmetry": true, "dopant's_move_ang": 0.0, "bonds_ang": ["O 1.947", "O 1.947", "O 1.970", "O 1.970", "O 1.970", "O 1.970"], "moment_bohr_magnetons": "0.1 or less in the whole cell"}], "notes": ["Another site or form lies close, and the other methods might prefer it."]}, "lattice_strain": {"method": "r²SCAN in VASP 6.6.1 (our patched build): the doped cell's stress, less the undoped cell's and corrected for the plane waves' cutoff and the forces left on its atoms, over the host's stiffness. This is the strain that would free the cell, to first order, averaged over the dopant's orientations. It includes the free carriers' own effect. The bands below are at the undoped lattice, and the gap's further change is the undoped host's under this strain, in r²SCAN.", "known_error": "Against measured lattices, for 17 dopants in Si, Ge, diamond, GaAs, GaSb and two oxides, the median error in the strain over the dopants' density was 0.25 Å³, or 9%, with every sign right, which passed our check. In those oxides, Nb's in SrTiO₃ was 1% too large, and Sn's in In₂O₃ 37% too small. It has no layered host. ", "mean_linear_strain_percent": 0.594, "by_axis_percent": {"across c": 0.425, "along c": 0.932}, "linear_strain_over_the_dopants'_density_ang3": 2.65, "gap's_further_change_eV": -0.269}, "bands": {"method": "Each method is a self-consistent run in VASP 6.6.1 (our patched build) on the structure above, with a Gaussian smearing of 0.08 eV and no spin–orbit coupling. Our own script unfolds its orbitals by projecting them on the host's Bloch states. A doped cell's band edge is where most of the weight of the host's edge state has gone, so the dopant's own states may lie in the gap beyond it. Where the dopant splits degenerate states, an edge or valley is the mean of those that fold onto one k-point of the cell. Changes are from the same cell with no dopant, and an edge's own shift is against the mean potential at the cores of the host's atoms beyond the dopant's neighbours. A share on an atom is that of the weight within all the atoms' spheres. Carriers count as free where over half of their orbital (or 35%, if that gives a whole number of them) lies on the host's few states nearest the edge, or nearly all on its nearest dozen, and the edge itself holds some. Two filled orbitals that share one such state evenly count as one. The plane waves reach 430 eV, with the PAW files Ge_d_GW, O_GW and W_sv. The undoped host's Fermi surface for that many carriers comes from fine k-meshes of its primitive cell, in the same method, at 0 K, and gives the rigid bands' values. The unfolded band's shift and slope at one pair of k-points then give the values with the dopant, and those with the same carriers in a uniform background in its place. Those points lie away from the array's Bragg planes, on HSE06's surface for the nearest of 0.5, 1, 2 or 3 carriers in the cell. An ordered array also slows an orbital just by mixing in the host's states that it folds nearby, as a random alloy wouldn't. So the slope is divided by that which the same mixture of up to 14 of the nearest would have in the rigid bands. The Fermi level and the edges keep the array's repulsion between those states, except among nearly level ones, whose mean is taken. The optical mass is ne²/ε₀ωp², with ωp unscreened, so a measured plasma edge lies lower by about √ε∞. It has no enhancement by phonons. None of these functionals has the carriers' dynamical screening, which narrows a real doped crystal's gap, and only the hybrid has part of their exchange. The absorption edge is the lowest vertical transition that the carriers don't block, whether or not it's allowed, with no excitons or band tails. The band that holds no carriers is taken to shift as its edge does. Levels are from the doped cell's valence edge, and their ranges are over the k-points that were run. The dopant's own are the states with over a quarter of their weight on it, within the energies that were looked at.", "known_error": "The masses missed our check against measured plasma energies: for 10 pairs of host and dopant, HSE06's median error was 32%, and the meta-GGAs' 19 to 34%. In HSE06, Mo in In₂O₃ got no mass, and counts as a miss. P in Ge was within 1%, Sn in In₂O₃ about 10% too light, C in GaAs 45% too heavy, and Nb in SrTiO₃ 65% too light. Two labs' masses for Al in ZnO themselves differ by a factor of 1.8. The rise of the absorption edge, or of the Fermi level over the valence edge, missed our check: for 10 donors in oxides and GaN, HSE06's was always above the measured one, by a median of 0.24 eV, or 82%, and the meta-GGAs' by 0.23 to 0.29 eV. It had the right order in 39 of the 41 pairs of one lab's samples that differ by over 0.05 eV. The gap's narrowing by carriers missed our check: for Si in β-Ga₂O₃ and Zn in GaAs, HSE06 gave only about 12% of that inferred from measurements, and the meta-GGAs about 5%. Which of a dopant's carriers are bound, and its own levels, weren't checked against measurements, and one dopant in a cell can't be a mixture of charge states. Mo on 6.25% of In₂O₃'s In sites has no free electrons here in HSE06, though measured Mo-doped films have 2 to 5×10²⁰ cm⁻³. In our tests on F in ZnO and Al in Si, a cutoff of 620 eV with finer grids moved the meta-GGAs' change of gap, Fermi level and mass by at most 1%. For Al in 54 atoms of Si, a finer k-mesh moved HSE06's by 3%, 1% and under 1%. The array's shape matters. For 147 dopants in two shapes of cell, scaled to one concentration, r²SCAN's change of gap differed by a median of 0.012 eV (28% of it), and for one in ten by over 0.04 eV, or more than its own size. Between two shapes of cell, for 120 donors and acceptors in r²SCAN, the dopant's effect on the Fermi level differed by a median of 0.006 eV (2% of its depth), and for one in ten by over 0.04 eV (9%). Its effect on the mass differed by under 4% of the mass for nine in ten. ", "HSE06, a screened hybrid": {"k_mesh": "2×2×2, shifted off Γ", "spin": "It was started with a moment, and the array's moments are all parallel. An edge's level is the two spins' mean.", "outcome": "It gives no free carriers.", "moment_bohr_magnetons": {"cell": 2.0, "in_the_dopant's_sphere": 1.55, "in_its_neighbours'": 0.04}, "undoped_gap_eV": 3.719, "gap_change_eV": 0.285, "conduction_edge": {"shift_eV": 0.26, "weight_kept_percent": 92, "on_the_dopant_percent": 0.9, "minority_spin_over_majority_eV": 0.03}, "valence_edge": {"shift_eV": -0.025, "weight_kept_percent": 99, "on_the_dopant_percent": 0.1, "minority_spin_over_majority_eV": 0.022}, "gap_between_the_cell's_filled_and_empty_bands_at_the_k_points_run_eV": 0.866, "impurity_bands_in_the_gap": [{"spin": "majority", "mean_eV": 2.02, "range_eV": [1.9, 2.09], "filled_percent": 100, "on_the_dopant_percent": 77, "on_its_neighbours_percent": 7, "can_hold_electrons": 1}, {"spin": "majority", "mean_eV": 3.05, "range_eV": [3.02, 3.12], "filled_percent": 100, "on_the_dopant_percent": 70, "on_its_neighbours_percent": 20, "can_hold_electrons": 1}], "dopant's_own_levels": [{"shell": "d", "lies": "in the gap", "spin": "majority", "mean_eV": 2.02, "range_eV": [2.01, 2.04], "filled_percent": 100, "on_the_dopant_percent": 77}, {"shell": "d", "lies": "in the gap", "spin": "majority", "mean_eV": 3.05, "range_eV": [3.02, 3.09], "filled_percent": 100, "on_the_dopant_percent": 70}, {"shell": "d", "lies": "in the conduction band", "spin": "majority", "mean_eV": 5.07, "range_eV": [5.03, 5.12], "filled_percent": 0, "on_the_dopant_percent": 69}, {"shell": "d", "lies": "in the conduction band", "spin": "minority", "mean_eV": 5.38, "range_eV": [5.36, 5.41], "filled_percent": 0, "on_the_dopant_percent": 67}, {"shell": "d", "lies": "in the conduction band", "spin": "minority", "mean_eV": 6.0, "range_eV": [5.87, 6.2], "filled_percent": 0, "on_the_dopant_percent": 71}], "energies_looked_at_eV": [-1.2, 7.5], "notes": ["The cell's own gap is narrower than that between these edges, since other states lie between them."]}, "r²SCAN, a meta-GGA": {"k_mesh": "6×6×6, shifted off Γ", "spin": "It was started with a moment, and the array's moments are all parallel. An edge's level is the two spins' mean.", "outcome": "States that aren't host-like lie at the Fermi level and pin it, so each dopant gives about 0.02 free electrons to the host's conduction band, or 4.5×10¹⁹ cm⁻³. That is our estimate of what the band holds once it has one Fermi level with those states, whose own levels are held fixed. The run's coarse k-mesh counts 0.05. It's more sensitive still to the dopant's bonds, which are r²SCAN's in every method. ", "moment_bohr_magnetons": {"cell": 1.96, "in_the_dopant's_sphere": 1.47, "in_its_neighbours'": 0.05}, "undoped_gap_eV": 2.453, "gap_change_eV": 0.294, "conduction_edge": {"shift_eV": 0.25, "weight_kept_percent": 92, "on_the_dopant_percent": 1.0, "minority_spin_over_majority_eV": 0.032}, "valence_edge": {"shift_eV": -0.044, "weight_kept_percent": 99, "on_the_dopant_percent": 0.1, "minority_spin_over_majority_eV": 0.017}, "free_electrons": {"with_the_dopant": {"fermi_level_above_the_conduction_edge_eV": 0.167, "fermi_level_above_the_valence_edge_eV": 2.915, "absorption_edge's_rise_eV": 0.473}, "undoped_with_rigid_bands": {"fermi_level_above_the_conduction_edge_eV": 0.168, "absorption_edge's_rise_eV": 0.19, "optical_mass_in_electron_masses": 0.286, "optical_mass_by_axis": {"across c": 0.311, "along c": 0.246}, "unscreened_plasma_energy_eV": 0.465, "states_at_the_fermi_level_per_eV_cm3": 4.2e+20}, "rigid_bands'_change_with_spin_orbit_coupling": {"fermi_level's_depth_eV": 0.0, "optical_mass_percent": 0}}, "impurity_bands_in_the_gap": [{"spin": "majority", "mean_eV": 1.76, "range_eV": [1.64, 1.84], "filled_percent": 100, "on_the_dopant_percent": 77, "on_its_neighbours_percent": 6, "can_hold_electrons": 1}], "dopant's_own_levels": [{"shell": "d", "lies": "in the gap", "spin": "majority", "mean_eV": 1.76, "range_eV": [1.65, 1.84], "filled_percent": 100, "on_the_dopant_percent": 77}, {"shell": "d", "lies": "in the conduction band", "spin": "majority", "mean_eV": 2.85, "range_eV": [2.75, 2.9], "filled_percent": 96, "on_the_dopant_percent": 69}, {"shell": "d", "lies": "in the conduction band", "spin": "majority", "mean_eV": 3.7, "range_eV": [3.65, 3.75], "filled_percent": 0, "on_the_dopant_percent": 76}, {"shell": "d", "lies": "in the conduction band", "spin": "minority", "mean_eV": 3.99, "range_eV": [3.82, 4.08], "filled_percent": 0, "on_the_dopant_percent": 67}, {"shell": "d", "lies": "in the conduction band", "spin": "minority", "mean_eV": 4.59, "range_eV": [4.41, 4.94], "filled_percent": 0, "on_the_dopant_percent": 65}], "energies_looked_at_eV": [-1.2, 6.2], "notes": ["We couldn't follow the unfolded band at the sampled k-points, where the dopant mixes strongly with it or another band crosses it, so it's given no mass, and its Fermi level takes the host's band as rigid beyond the edge."]}, "TASK, a meta-GGA made for band gaps": {"k_mesh": "6×6×6, shifted off Γ", "spin": "It was started with a moment, and the array's moments are all parallel. An edge's level is the two spins' mean.", "outcome": "It gives no free carriers.", "moment_bohr_magnetons": {"cell": 2.0, "in_the_dopant's_sphere": 1.65, "in_its_neighbours'": -0.08}, "undoped_gap_eV": 3.378, "gap_change_eV": 0.29, "conduction_edge": {"shift_eV": 0.249, "weight_kept_percent": 92, "on_the_dopant_percent": 0.8, "minority_spin_over_majority_eV": 0.053}, "valence_edge": {"shift_eV": -0.041, "weight_kept_percent": 99, "on_the_dopant_percent": 0.1, "minority_spin_over_majority_eV": 0.006}, "gap_between_the_cell's_filled_and_empty_bands_at_the_k_points_run_eV": 0.476, "conduction_band_at_the_level_that_one_electron_for_each_dopant_would_reach": {"slope_over_the_undoped_band's": 0.85, "with_only_the_seven_nearest_put_down_to_the_array": 0.82, "with_the_array's_own_slowing": 0.77, "weight_kept_percent": 73, "on_the_dopant_percent": 11.0, "mostly_in_its_shell": "d", "on_the_replaced_atom_when_undoped_percent": 3.5}, "impurity_bands_in_the_gap": [{"spin": "majority", "mean_eV": 1.99, "range_eV": [1.87, 2.06], "filled_percent": 100, "on_the_dopant_percent": 78, "on_its_neighbours_percent": 7, "can_hold_electrons": 1}, {"spin": "majority", "mean_eV": 3.1, "range_eV": [3.01, 3.16], "filled_percent": 100, "on_the_dopant_percent": 70, "on_its_neighbours_percent": 20, "can_hold_electrons": 1}], "dopant's_own_levels": [{"shell": "d", "lies": "in the gap", "spin": "majority", "mean_eV": 1.99, "range_eV": [1.89, 2.06], "filled_percent": 100, "on_the_dopant_percent": 78}, {"shell": "d", "lies": "in the gap", "spin": "majority", "mean_eV": 3.1, "range_eV": [3.01, 3.16], "filled_percent": 100, "on_the_dopant_percent": 70}, {"shell": "d", "lies": "in the conduction band", "spin": "majority", "mean_eV": 3.96, "range_eV": [3.91, 3.99], "filled_percent": 0, "on_the_dopant_percent": 77}, {"shell": "d", "lies": "in the conduction band", "spin": "minority", "mean_eV": 5.43, "range_eV": [4.95, 5.9], "filled_percent": 0, "on_the_dopant_percent": 66}], "energies_looked_at_eV": [-1.2, 7.2], "notes": ["The cell's own gap is narrower than that between these edges, since other states lie between them."]}, "LAK, a meta-GGA made for gaps and bonding": {"k_mesh": "6×6×6, shifted off Γ", "spin": "It was started with a moment, and the array's moments are all parallel. An edge's level is the two spins' mean.", "outcome": "It gives no free carriers.", "moment_bohr_magnetons": {"cell": 2.0, "in_the_dopant's_sphere": 1.54, "in_its_neighbours'": 0.05}, "undoped_gap_eV": 2.866, "gap_change_eV": 0.293, "conduction_edge": {"shift_eV": 0.258, "weight_kept_percent": 92, "on_the_dopant_percent": 0.9, "minority_spin_over_majority_eV": 0.033}, "valence_edge": {"shift_eV": -0.034, "weight_kept_percent": 99, "on_the_dopant_percent": 0.1, "minority_spin_over_majority_eV": 0.017}, "gap_between_the_cell's_filled_and_empty_bands_at_the_k_points_run_eV": 0.208, "impurity_bands_in_the_gap": [{"spin": "majority", "mean_eV": 1.77, "range_eV": [1.66, 1.85], "filled_percent": 100, "on_the_dopant_percent": 78, "on_its_neighbours_percent": 7, "can_hold_electrons": 1}, {"spin": "majority", "mean_eV": 2.87, "range_eV": [2.77, 2.93], "filled_percent": 100, "on_the_dopant_percent": 70, "on_its_neighbours_percent": 19, "can_hold_electrons": 1}], "dopant's_own_levels": [{"shell": "d", "lies": "in the gap", "spin": "majority", "mean_eV": 1.77, "range_eV": [1.68, 1.85], "filled_percent": 100, "on_the_dopant_percent": 78}, {"shell": "d", "lies": "in the gap", "spin": "majority", "mean_eV": 2.87, "range_eV": [2.77, 2.93], "filled_percent": 100, "on_the_dopant_percent": 70}, {"shell": "d", "lies": "in the conduction band", "spin": "majority", "mean_eV": 3.96, "range_eV": [3.91, 4.0], "filled_percent": 0, "on_the_dopant_percent": 78}, {"shell": "d", "lies": "in the conduction band", "spin": "minority", "mean_eV": 4.94, "range_eV": [4.45, 5.61], "filled_percent": 0, "on_the_dopant_percent": 64}], "energies_looked_at_eV": [-1.2, 6.7], "notes": ["The cell's own gap is narrower than that between these edges, since other states lie between them."]}, "agreement": "The methods disagree on the number of free carriers. At the undoped lattice the gap widens in HSE06, r²SCAN, TASK and LAK."}, "run_times": ["PBEsol relaxation of a doped cell in VASP, 12 runs (48 to 72 atoms): 273 to 972 s each on 8 vCPUs (AMD EPYC, Intel Xeon).", "r²SCAN relaxation of a doped cell in VASP, 8 runs (48 to 72 atoms): 935 to 7,275 s each on 32 vCPUs (AMD EPYC, Intel Xeon).", "r²SCAN stress of the doped cell in VASP (48 atoms): 3,060 s on 32 vCPUs (AMD EPYC).", "r²SCAN stress of the undoped cell in VASP (48 atoms): 935 s on 32 vCPUs (AMD EPYC).", "r²SCAN bands of the doped cell in VASP (48 atoms): 1,524 s on 32 vCPUs (AMD EPYC).", "r²SCAN bands of the undoped cell in VASP (48 atoms): 653 s on 32 vCPUs (AMD EPYC).", "TASK bands of the doped cell in VASP (48 atoms): 2,706 s on 32 vCPUs (AMD EPYC).", "TASK bands of the undoped cell in VASP (48 atoms): 643 s on 32 vCPUs (AMD EPYC).", "LAK bands of the doped cell in VASP (48 atoms): 1,897 s on 32 vCPUs (Intel Xeon).", "LAK bands of the undoped cell in VASP (48 atoms): 522 s on 32 vCPUs (AMD EPYC).", "HSE06 bands of the doped cell in VASP (48 atoms): 5,057 s on 32 vCPUs (Intel Xeon).", "HSE06 bands of the undoped cell in VASP (48 atoms): 1,216 s on 32 vCPUs (AMD EPYC)."]}